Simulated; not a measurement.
{"material": "amorphous SiO₂/largely crystalline HfO₂ with an oxide layer of Sr, at 10.9×10¹⁴ cations/cm²", "family": "thinner and thicker dipole layers between amorphous silica and largely crystalline hafnia", "design": {"dopant": "Sr", "codopant": null, "share": 50, "cations": 12}, "added_cations_1e14_per_cm2": {"Sr": 10.88}, "method": "Learned potentials made this structure. NEP89 quenched the two films, and PET-MAD relaxed them, and then, with every mass set to 25 u, melted the middle of the stack at 5000 K, held it at 3200 K for 4.5 ps, cooled it to 1400 K in 9 ps and then to 100 K, and relaxed it. r²SCAN at 500 eV (PAW, Γ point, dipole correction) then relaxed it for up to 12 steps, towards 0.12 eV/Å. Atoms tagged 0 stayed where the potentials put them, and those tagged 2 moved as one body. The undoped stacks' and crystalline oxides' values were calculated beforehand in the DFT code, with the same PAW files. A threshold shift is the vacuum step of a blank, which is the same stack with a layer of HfO₂, less this stack's. The blank's layer has as many cations as this one. What HSE06 adds to the blank is taken from a blank with eight. No cell was tested for whether bonds still join the silica to the hafnia.", "check_against_measurements": "At this dose the method failed its check. With La, Al and Y, mean shifts from the blank were 0.37 V off, where predicting no shift gives 0.29, though the three came out in the measured order. From the stack with no layer, which wasn't the check's zero, they were 0.20 V off. The measured values were interpolated or scaled from other doses, and the other elements and quantities are unchecked at this one. Measured with Sr alone, in other stacks: the most negative of five caps of unknown dose (Kirsch et al., Applied Physics Letters, 2008), whose shifts were 0.25 to 0.6 V in size (Sivasubramani et al., VLSI Symposium 2007).", "limits": "There is no silicon channel, gate metal or fixed charge, and the layer was put at the interface by hand. The potentials have no explicit long-range electrostatics. PET-MAD's energies favour large dipoles more than r²SCAN's do, so it probably exaggerates differences between layers. The slab's free faces can set its gap. The melt's height is fixed by an assumed volume for each oxide, which the added thickness mostly repeats.", "note": "This is one small glass. Its step scatters from glass to glass by 0.6 to 1.2 V, depending on the layer, so only the mean of many is a prediction. A state's shares are as the DFT code divides it among the atoms, and another division would give other shares.", "zero_of_the_shifts": "The blank only adds HfO₂ to HfO₂, which should shift nothing, yet its vacuum step lies 0.41 ± 0.05 V from that of the stack with no layer, for an unknown cause. So the zero of these shifts is unsure by about that much, and those from the blank were mostly more negative than the measured ones.", "threshold_shift_of_all_cells_V": {"mean": -1.608, "standard_error": 0.092, "cells": 128, "mean_from_the_stack_with_no_layer": -1.198}, "r2SCAN": {"vacuum_step_hafnia_less_silica_eV": 0.144, "slab_gap_eV": 3.601, "highest_filled_state_shares": {"Si": 0.0, "O": 0.95, "Hf": 0.04, "Sr": 0.01}, "lowest_empty_state_shares": {"Si": 0.11, "O": 0.63, "Hf": 0.02, "Sr": 0.24}, "threshold_shift_V": -1.966, "largest_force_left_eV_per_angstrom": 0.115, "dopants": {"Sr": {"effective_coordination_number": 5.25, "oxygen_bond_angstrom": 2.541, "share_of_its_oxygens_on_Si": 0.54, "share_of_its_oxygens_on_Hf": 0.46}}, "Si_O_Si_bridges": 40, "oxygens_on_one_Si": 16, "O_O_bonds": 0}, "structure_from_the_learned_potentials": {"cell_angstrom": [10.5, 10.5, 30.0], "elements": "Si Si Si O O O O O Si O O O O O O O O O Si O Si O O O Si O O O O O Si O Si O O Si Si O Si Si Si O O O Si O O O Si O O Si O Si Si O O O O O O O O Si O O O Si Si O Si Si Hf O O Hf Hf O Hf O O O O O O Hf O Hf O Hf Hf O O Hf Hf O O O O Hf O O Hf O O O O Hf Hf Hf O Hf O O O O O Hf O O O O O Hf O Hf Hf O Hf O O O Hf O Hf O O O O O Hf O O O O Sr Sr O Sr O O O O Sr Sr O Sr Sr O O Sr O Sr Sr Sr O Sr O", "tags": "101000110010010110110100101010110101100011110110011011010001100101011000122122212221121222221212122211121121112211112121112121221111222221211121111111111111111111111111", "positions_angstrom": [[4.014, 7.11, 14.778], [5.356, 6.507, 5.682], [5.602, 1.474, 8.98], [4.18, 5.397, 5.521], [1.628, 4.806, 5.45], [1.114, 8.47, 7.616], [4.727, 2.208, 10.142], [2.907, 0.256, 10.356], [8.049, 5.33, 5.894], [6.78, 2.412, 8.347], [7.799, 6.854, 12.818], [6.089, 2.103, 5.83], [2.906, 4.525, 7.745], [0.352, 0.844, 10.568], [0.042, 10.028, 5.818], [7.914, 3.32, 11.41], [6.42, 0.747, 13.82], [6.75, 5.894, 5.089], [2.908, 5.56, 9.056], [5.426, 9.319, 11.867], [1.043, 8.726, 6.024], [5.493, 8.08, 9.604], [2.514, 9.02, 5.465], [9.442, 9.755, 8.15], [0.536, 1.911, 9.282], [4.476, 9.098, 7.368], [2.354, 6.673, 14.864], [7.927, 3.803, 6.402], [4.539, 6.41, 13.386], [8.487, 1.21, 6.599], [9.041, 3.909, 10.467], [2.008, 2.55, 9.552], [0.017, 8.71, 8.774], [1.774, 9.713, 12.444], [3.513, 2.834, 5.808], [1.48, 10.189, 10.96], [8.737, 7.912, 12.068], [0.571, 7.324, 5.364], [4.574, 1.642, 6.181], [4.758, 7.742, 8.202], [3.159, 1.889, 10.537], [0.934, 8.961, 10.073], [6.308, 0.138, 9.664], [9.133, 9.146, 13.043], [0.358, 5.767, 5.803], [8.702, 5.111, 9.453], [10.161, 7.115, 11.659], [5.62, 6.753, 7.265], [9.351, 6.058, 8.328], [1.436, 5.86, 9.889], [10.211, 4.507, 11.485], [4.083, 9.208, 5.787], [3.913, 5.284, 10.266], [1.774, 5.271, 14.153], [9.804, 0.37, 7.021], [9.636, 7.425, 9.091], [4.896, 7.964, 5.063], [0.142, 5.61, 7.423], [4.504, 1.344, 7.786], [7.835, 8.755, 10.856], [2.81, 4.077, 14.468], [0.369, 1.413, 7.726], [4.37, 0.25, 5.364], [7.13, 1.905, 14.764], [9.456, 5.36, 5.067], [1.78, 5.78, 12.511], [3.315, 7.041, 8.369], [0.643, 5.839, 11.331], [6.277, 9.205, 10.522], [8.207, 6.273, 7.214], [3.06, 4.377, 6.122], [7.349, 2.369, 6.811], [4.61, 5.308, 20.731], [9.914, 5.24, 24.881], [6.417, 8.047, 24.936], [8.257, 5.188, 20.729], [1.167, 9.198, 24.505], [9.916, 10.49, 24.882], [8.165, 3.948, 24.51], [2.001, 3.82, 19.722], [1.166, 7.729, 23.115], [1.164, 5.204, 22.923], [2.914, 5.241, 24.876], [2.808, 1.182, 21.277], [9.877, 9.114, 21.161], [2.916, 1.365, 23.406], [4.68, 8.736, 19.07], [8.168, 9.198, 24.51], [6.413, 2.798, 24.937], [6.415, 1.362, 23.412], [1.165, 3.949, 24.505], [8.163, 2.477, 23.123], [6.581, 9.066, 20.934], [2.916, 6.615, 23.407], [8.373, 10.362, 17.235], [4.674, 10.454, 22.924], [6.391, 6.105, 21.176], [2.917, 8.051, 24.932], [4.671, 5.205, 22.925], [4.666, 3.948, 24.507], [1.643, 1.047, 18.914], [2.898, 6.21, 21.324], [1.138, 10.361, 20.787], [8.166, 7.728, 23.121], [9.912, 6.517, 21.319], [4.706, 0.723, 19.398], [8.165, 5.201, 22.926], [2.86, 7.823, 19.066], [1.094, 10.273, 17.282], [3.189, 2.256, 19.542], [4.668, 7.729, 23.118], [9.913, 1.362, 23.409], [2.831, 9.021, 20.792], [7.443, 3.777, 19.555], [6.522, 1.216, 21.253], [8.522, 6.366, 19.149], [8.165, 10.452, 22.927], [8.157, 10.27, 20.748], [6.415, 5.239, 24.884], [9.969, 1.11, 21.131], [4.74, 3.354, 20.523], [1.097, 6.571, 19.276], [1.164, 10.454, 22.923], [9.915, 7.78, 19.657], [9.919, 8.05, 24.933], [4.769, 9.855, 20.814], [4.669, 9.198, 24.507], [1.163, 2.477, 23.115], [1.086, 5.217, 20.793], [8.523, 9.127, 18.926], [7.816, 0.998, 18.986], [9.936, 4.076, 20.81], [6.417, 6.612, 23.41], [4.666, 2.479, 23.117], [9.915, 6.613, 23.408], [6.416, 10.488, 24.886], [2.917, 10.491, 24.875], [10.07, 1.241, 17.082], [2.914, 2.801, 24.931], [4.199, 6.152, 18.982], [6.213, 2.229, 19.471], [2.614, 8.802, 17.34], [9.916, 2.8, 24.934], [0.855, 9.152, 19.106], [4.928, 6.608, 16.001], [8.447, 4.605, 13.551], [0.752, 8.693, 14.431], [4.095, 8.727, 14.584], [6.644, 8.628, 14.234], [6.327, 3.346, 14.571], [10.013, 9.259, 16.482], [7.194, 1.384, 16.301], [6.896, 9.168, 16.604], [4.601, 4.164, 12.401], [4.639, 4.228, 16.233], [0.26, 4.876, 14.525], [6.482, 7.41, 18.357], [9.883, 2.51, 19.126], [3.057, 2.277, 12.072], [1.973, 0.433, 15.584], [8.285, 0.862, 12.053], [4.61, 2.682, 18.028], [3.861, 0.326, 13.42], [4.637, 10.156, 17.053], [0.499, 2.343, 15.08], [9.751, 2.828, 9.497], [3.655, 7.54, 11.506], [8.674, 2.137, 14.154]]}, "structure_after_r2SCAN": {"cell_angstrom": [10.5, 10.5, 30.0], "elements": "Si Si Si O O O O O Si O O O O O O O O O Si O Si O O O Si O O O O O Si O Si O O Si Si O Si Si Si O O O Si O O O Si O O Si O Si Si O O O O O O O O Si O O O Si Si O Si Si Hf O O Hf Hf O Hf O O O O O O Hf O Hf O Hf Hf O O Hf Hf O O O O Hf O O Hf O O O O Hf Hf Hf O Hf O O O O O Hf O O O O O Hf O Hf Hf O Hf O O O Hf O Hf O O O O O Hf O O O O Sr Sr O Sr O O O O Sr Sr O Sr Sr O O Sr O Sr Sr Sr O Sr O", "tags": "101000110010010110110100101010110101100011110110011011010001100101011000122122212221121222221212122211121121112211112121112121221111222221211121111111111111111111111111", "positions_angstrom": [[4.043, 7.252, 14.659], [5.356, 6.507, 5.682], [5.595, 1.492, 8.976], [4.18, 5.397, 5.521], [1.628, 4.806, 5.45], [1.114, 8.47, 7.616], [4.726, 2.249, 10.119], [2.897, 0.328, 10.274], [8.049, 5.33, 5.894], [6.78, 2.412, 8.347], [7.823, 6.997, 12.787], [6.089, 2.103, 5.83], [2.906, 4.525, 7.745], [0.359, 0.891, 10.547], [0.042, 10.028, 5.818], [7.905, 3.392, 11.386], [6.342, 0.965, 13.688], [6.75, 5.894, 5.089], [2.902, 5.567, 9.055], [5.46, 9.386, 11.814], [1.043, 8.726, 6.024], [5.504, 8.095, 9.585], [2.514, 9.02, 5.465], [9.442, 9.755, 8.15], [0.534, 1.953, 9.264], [4.476, 9.098, 7.368], [2.421, 6.744, 14.834], [7.927, 3.803, 6.402], [4.54, 6.489, 13.295], [8.487, 1.21, 6.599], [9.053, 3.952, 10.465], [1.999, 2.614, 9.492], [0.017, 8.71, 8.774], [1.838, 9.737, 12.365], [3.513, 2.834, 5.808], [1.494, 10.24, 10.908], [8.771, 8.018, 12.007], [0.571, 7.324, 5.364], [4.574, 1.642, 6.181], [4.758, 7.742, 8.202], [3.144, 1.958, 10.483], [0.942, 8.997, 10.049], [6.313, 0.159, 9.612], [9.198, 9.283, 12.913], [0.358, 5.767, 5.803], [8.688, 5.132, 9.444], [10.169, 7.172, 11.614], [5.62, 6.753, 7.265], [9.351, 6.058, 8.328], [1.424, 5.884, 9.851], [10.232, 4.556, 11.466], [4.083, 9.208, 5.787], [3.907, 5.301, 10.254], [1.804, 5.38, 14.092], [9.804, 0.37, 7.021], [9.639, 7.427, 9.079], [4.896, 7.964, 5.063], [0.142, 5.61, 7.423], [4.504, 1.344, 7.786], [7.86, 8.802, 10.774], [2.814, 4.16, 14.362], [0.369, 1.413, 7.726], [4.37, 0.25, 5.364], [7.059, 2.12, 14.627], [9.456, 5.36, 5.067], [1.802, 5.904, 12.461], [3.315, 7.041, 8.369], [0.652, 5.898, 11.302], [6.301, 9.236, 10.475], [8.207, 6.273, 7.214], [3.06, 4.377, 6.122], [7.349, 2.369, 6.811], [4.53, 5.499, 20.416], [9.823, 5.46, 24.555], [6.327, 8.267, 24.61], [8.157, 5.4, 20.402], [1.077, 9.418, 24.179], [9.825, 10.71, 24.556], [8.074, 4.167, 24.184], [1.855, 3.983, 19.39], [1.075, 7.948, 22.789], [1.074, 5.423, 22.597], [2.824, 5.46, 24.551], [2.716, 1.384, 20.963], [9.797, 9.311, 20.856], [2.825, 1.584, 23.081], [4.564, 8.896, 18.792], [8.077, 9.417, 24.184], [6.322, 3.017, 24.611], [6.324, 1.581, 23.086], [1.074, 4.168, 24.179], [8.073, 2.696, 22.797], [6.489, 9.281, 20.629], [2.826, 6.834, 23.081], [8.309, 10.575, 16.994], [4.583, 10.673, 22.598], [6.295, 6.329, 20.832], [2.826, 8.27, 24.606], [4.58, 5.424, 22.599], [4.575, 4.168, 24.181], [1.573, 1.222, 18.609], [2.81, 6.421, 20.967], [1.051, 10.552, 20.494], [8.076, 7.947, 22.795], [9.822, 6.722, 20.988], [4.626, 0.902, 19.135], [8.074, 5.42, 22.601], [2.765, 7.976, 18.791], [1.028, 10.44, 17.035], [3.099, 2.451, 19.243], [4.578, 7.948, 22.793], [9.823, 1.582, 23.084], [2.724, 9.202, 20.506], [7.308, 4.009, 19.224], [6.456, 1.447, 20.94], [8.453, 6.557, 18.806], [8.074, 10.671, 22.601], [8.076, 10.476, 20.464], [6.324, 5.458, 24.558], [9.891, 1.315, 20.812], [4.638, 3.55, 20.195], [0.998, 6.749, 18.946], [1.073, 10.673, 22.597], [9.83, 7.974, 19.345], [9.828, 8.269, 24.607], [4.661, 10.027, 20.538], [4.579, 9.418, 24.182], [1.073, 2.697, 22.79], [0.988, 5.407, 20.474], [8.436, 9.327, 18.639], [7.775, 1.212, 18.72], [9.821, 4.291, 20.492], [6.326, 6.831, 23.085], [4.576, 2.698, 22.791], [9.824, 6.832, 23.082], [6.326, 10.708, 24.56], [2.826, 10.71, 24.549], [10.019, 1.414, 16.791], [2.823, 3.02, 24.605], [4.103, 6.282, 18.636], [6.134, 2.412, 19.161], [2.513, 8.926, 17.034], [9.825, 3.019, 24.608], [0.786, 9.332, 18.812], [5.066, 6.877, 15.84], [8.422, 4.768, 13.534], [0.787, 8.729, 14.345], [4.04, 8.846, 14.378], [6.599, 8.765, 14.097], [6.298, 3.576, 14.417], [9.943, 9.43, 16.232], [7.094, 1.647, 16.172], [6.807, 9.428, 16.366], [4.628, 4.216, 12.386], [4.614, 4.498, 16.144], [0.278, 5.039, 14.454], [6.403, 7.624, 18.093], [9.833, 2.719, 18.831], [2.997, 2.365, 12.003], [1.973, 0.587, 15.341], [8.226, 0.97, 12.008], [4.5, 2.803, 17.715], [3.779, 0.497, 13.407], [4.543, 10.362, 16.842], [0.497, 2.496, 14.858], [9.749, 2.867, 9.486], [3.64, 7.664, 11.485], [8.617, 2.299, 14.04]]}, "run_times": ["melt and quench of 2 cells with the learned potential PET-MAD, 64 runs (168 atoms): 3,206 to 5,577 s each on 4 vCPUs (AMD EPYC, Intel Xeon).", "r²SCAN relaxation, 128 runs (168 atoms): 98 to 1,326 s each on 16 vCPUs (AMD EPYC, Intel Xeon).", "HSE06 single point, 4 runs (168 atoms): 426 to 1,154 s each on 16 vCPUs (AMD EPYC, Intel Xeon)."]}